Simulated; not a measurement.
{"formula": "Mg6Pd7Al16", "space_group": "Fm-3m", "property": "relaxed structure and formation energy", "method": {"name": "r²SCAN", "program": "dft", "known_error": "On alloys and other crystals with few anions or none in our tests, it missed measured formation enthalpies by 0.05 eV per atom and volumes by 1.5% on average. Its competing phases and elements may have used any of our builds. Put on one zero, their energies agreed within 0.13 meV per atom in nine of ten, but about one magnetic run in fifty ended in another state."}, "notes": ["A learned potential took the relaxation's first steps, and DFT finished it. No distortion of lower symmetry was looked for, except any that an order of spins or orbitals brings, so the crystal may be unstable against one.", "The hull is built from a list of measured and predicted phases of these elements, in the same method. Most of those were relaxed by a learned potential and then loosely by DFT, which in a few left the potential's cell as it was.", "In our tests the cohesive energies of 22 transition metals missed by 0.4 eV per atom on average, and a compound carries its elements' errors in proportion.", "The states at the Fermi level are averaged over about 0.1 eV.", "A label such as Pd1 counts that element's sites, in the structure's order.", "The formation energy is relative to hcp Mg, fcc Pd (ferromagnetic in r²SCAN, unlike the real metal; the moments lower that metal by about 10 meV per Pd atom) and fcc Al.", "Our list of phases has no other structure of this formula, so none was compared."], "values": {"formation_energy_eV_per_atom": -0.519, "energy_above_hull_meV_per_atom": 11, "cohesive_energy_eV_per_atom": 3.84, "band_gap_eV": 0.0, "states_at_fermi_level_per_eV_per_atom": 0.31, "unenhanced_sommerfeld_coefficient_mJ_per_K2_per_mol_of_atoms": 0.72, "density_g_per_cm3": 4.62, "volume_Å3_per_atom": 16.38, "magnetic_order": "none", "dimensions_of_bonding": 3, "is_polar": false, "nearest_neighbours_Å": {"Pd–Al": 2.53, "Mg–Al": 2.99}, "neighbours": {"Mg": "8 Al (4 at 2.99 and 4 at 3.17 Å), 4 Pd at 3.19 Å and 4 Mg at 3.29 Å", "Pd1": "8 Al at 2.54 Å [cube]", "Pd2": "8 Al (4 at 2.53 and 4 at 2.73 Å) and 4 Mg at 3.19 Å [icosahedron]", "Al1": "4 Pd (1 at 2.54 and 3 at 2.73 Å), 6 Al (3 at 2.77 and 3 at 2.93 Å) and 3 Mg at 3.17 Å", "Al2": "3 Pd at 2.53 Å, 6 Al (3 at 2.77 and 3 at 2.79 Å) and 3 Mg at 2.99 Å [icosahedron]"}, "lowest_mixture_of_other_formulas": [{"formula": "Mg2PdAl3", "space_group": "P6_3/mmc", "share_of_atoms": 0.621, "formation_energy_eV_per_atom": -0.408, "structure_is_from": "Alexandria"}, {"formula": "Pd2Al3", "space_group": "P-3m1", "share_of_atoms": 0.345, "formation_energy_eV_per_atom": -0.804, "structure_is_from": "the Materials Project"}, {"formula": "Al", "share_of_atoms": 0.035}], "energy_above_that_mixture_meV_per_atom": 11}, "structure": {"cell": {"a": 12.387}, "sites": [["Mg", "24e", 0.3119, 0, 0], ["Pd", "4a", 0, 0, 0], ["Pd", "24d", 0, 0.25, 0.25], ["Al", "32f", 0.1185, 0.1185, 0.1185], ["Al", "32f", 0.3297, 0.3297, 0.3297]], "relaxed_in": "r²SCAN", "before_relaxation": {"source": "a guess, made by putting other elements into another crystal's structure, and relaxing or resizing it with learned potentials", "space_group": "Fm-3m", "cell": {"a": 12.388}, "sites": [["Mg", "24e", 0.3092, 0, 0], ["Pd", "4a", 0, 0, 0], ["Pd", "24d", 0, 0.25, 0.25], ["Al", "32f", 0.1191, 0.1191, 0.1191], ["Al", "32f", 0.33, 0.33, 0.33]]}}, "notes_on_the_results": {"notes": ["The relaxed crystal is itself among the listed phases, one built by analogy with a form of Ti₆Pd₇Al₁₆.", "No lower state came from starting with parallel or opposed spins."]}, "run_times": {"relaxation_and_ground_state": ["The learned potential PET-MAD, first guess at the structure, which DFT may not use (29 atoms): 8 s on 4 vCPUs (AMD EPYC).", "r²SCAN single point, 5 runs (29 atoms): from 22 s (4×4×4 k-mesh, light settings) to 41 s (4×4×4 k-mesh, spin-polarised, light settings) on 4 vCPUs (Intel Xeon), summing to 2.9 min.", "r²SCAN single point, 5 runs: from 6 s (29 atoms, 4×4×4 k-mesh, spin-polarised, light settings) to 48 s (58 atoms, 32 k-points, spin-polarised, light settings) on 16 vCPUs, summing to 94 s.", "r²SCAN relaxation (29 atoms, 5×5×5 k-mesh, 4 steps): 15 s on 16 vCPUs (Intel Xeon).", "r²SCAN single point with band energies (29 atoms, 5×5×5 k-mesh, bands at 32 k-points): 19 s on 16 vCPUs (Intel Xeon).", "Together these used 46 vCPU-minutes."]}}